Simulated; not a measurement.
{"formula": "La3BiO4Se3", "space_group": "Amm2", "property": "electric field gradients and quadrupole couplings", "method": {"name": "r²SCAN", "program": "dft", "known_error": "In our tests on 74 crystals, 83 quadrupole couplings of various elements lay typically 10% from the measured ones, and within 25% four times in five, though small ones can be far off."}, "notes": ["The gradients are for atoms at rest. Vzz is the tensor's principal value of largest size. A coupling is the size of eQVzz/h, for the isotope's tabulated quadrupole moment Q (Stone, IAEA, INDC(NDS)-0833, 2021, and for Bi arXiv:2503.19488). A site's number counts its element's sites in the structure's order. The gradients are calculated with harder PAW data than usual, which can change the gradients at elements other than Bi by about a tenth.", "Spin–orbit coupling is left out, which can move the gradients at and beside Bi. In our tests it moved some heavy elements' by next to nothing, and Bi's in Bi₂Se₃ by over half.", "The remaining notes are on the crystal's structure and ground state.", "Without spin–orbit coupling, the gap in r²SCAN of a compound of Pb, Bi or Po can be far wider than the real one, as it is in PbTe and Bi₂Te₃.", "With spin–orbit coupling a gap in r²SCAN is usually too narrow, so it needn't be nearer the real one than the gap without."], "values": {"sites": {"La1": {"Vzz_1e21_V_per_m2": -12.5, "asymmetry": 0.47, "isotope": "139La", "quadrupole_coupling_size_MHz": 62.4, "highest_NQR_line_MHz": 13.1}, "La2": {"Vzz_1e21_V_per_m2": 6.31, "asymmetry": 0.57, "isotope": "139La", "quadrupole_coupling_size_MHz": 31.4, "highest_NQR_line_MHz": 6.51}, "Bi": {"Vzz_1e21_V_per_m2": -9.51, "asymmetry": 0.72, "Vzz_axis": "along a", "isotope": "209Bi", "quadrupole_coupling_size_MHz": 97.1, "highest_NQR_line_MHz": 15.5}, "O1": {"Vzz_1e21_V_per_m2": -0.92, "asymmetry": 0.29, "isotope": "17O", "quadrupole_coupling_size_MHz": 0.568, "highest_NQR_line_MHz": 0.168}, "O2": {"Vzz_1e21_V_per_m2": 5.6, "asymmetry": 0.75, "isotope": "17O", "quadrupole_coupling_size_MHz": 3.47, "highest_NQR_line_MHz": 0.955}, "O3": {"Vzz_1e21_V_per_m2": 3.87, "asymmetry": 0.39, "isotope": "17O", "quadrupole_coupling_size_MHz": 2.39, "highest_NQR_line_MHz": 0.698}, "Se1": {"Vzz_1e21_V_per_m2": 8.4, "asymmetry": 0.31}, "Se2": {"Vzz_1e21_V_per_m2": 49.5, "asymmetry": 0.02}}}, "structure": {"cell": {"a": 8.495, "b": 4.069, "c": 13.265}, "sites": [["La", "2a", 0, 0, 0], ["La", "4c", 0.2378, 0, 0.3121], ["Bi", "2b", 0.5, 0, 0.9776], ["O", "2a", 0, 0, 0.4127], ["O", "2b", 0.5, 0, 0.3862], ["O", "4c", 0.2494, 0, 0.9084], ["Se", "2a", 0, 0, 0.6892], ["Se", "4c", 0.3534, 0, 0.6407]], "relaxed_in": "r²SCAN", "starting_structure": "a calculated one, made by putting other elements into a structure from the Materials Project or the Crystallography Open Database and relaxing it with the learned potential PET-OMat"}, "ground_state": {"method": "r²SCAN", "program": "dft", "energy_above_hull_meV_per_atom": 25, "magnetic_order": "none"}, "notes_on_the_results": {"notes": ["By Löwdin's projections, Bi's p orbital along the axis of Vzz holds 0.58 electrons, and the two across it 0.57 each on average. These counts move charge from anions to cations, so they compare only between sites with like neighbours, and to about 0.03 electron. In our tests an imbalance of under 0.2 electron followed the gradient poorly."]}, "run_times": {"this_property": ["r²SCAN single point with electric field gradients (11 atoms, 162 k-points, 800 eV cutoff): 63 s on 4 vCPUs (AMD EPYC).", "r²SCAN single point (11 atoms, 162 k-points): 30 s on 4 vCPUs (AMD EPYC).", "Together these used 6.2 vCPU-minutes."]}}